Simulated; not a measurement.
{"formula": "Hf2TiTaN", "space_group": "P4/mmm", "property": "optical response and colour of a metal", "method": {"name": "r²SCAN", "program": "dft", "known_error": "In our tests on 21 metals, its reflectance near 633 nm missed the measured one by 4 percentage points in the median, but by 19 to 28 in copper, TiN and AuAl₂, and in an earlier test by 38 in VN."}, "notes": ["The spectrum is that of independent particles, without local fields or spin–orbit coupling. The free electrons' damping isn't calculated, but taken as 0.1 eV. The transitions between bands are smeared by 0.1 eV, and their lifetimes, which would smooth peaks and dips, are left out.", "A reflectance is a flat surface's at normal incidence, and the colour is that of its mirror reflection in daylight. They and ε are means over polarisations. The film is free-standing and has that mean ε, and the sunlight is AM1.5G. The sphere is far smaller than the wavelength, and a value for a range is a mean over photon energy.", "The lowest plasmon is taken as the first energy at which ε₁ rises through zero with an ε₂ under 2, or under 5 if that zero is sharp. The strongest peak of energy loss can lie far higher. Over 8 eV ε₁ often grazes zero, so the plasmon can be many eV wide, and another zero could have counted. Its energy hasn't been tested against measurement."], "values": {"unscreened_plasma_energy_of_free_electrons_eV": 4.37, "least_unscreened_plasma_energy_over_polarisations_eV": 4.31, "polarisation_of_plasmon_and_onset": "none, as they are those of the mean ε", "lowest_plasmon_eV": 19.04, "interband_onset_eV": null, "reflectance_percent": {"450 nm": 48, "550 nm": 54, "633 nm": 54, "650 nm": 54}, "permittivity_at_633_nm": {"ε1": 1.3, "ε2": 21}, "interband_ε2": {"0.5 eV": 42, "0.75 eV": 37, "1 eV": 30, "1.25 eV": 28, "1.5 eV": 26, "2 eV": 21, "3 eV": 14, "5 eV": 9.3}, "colour_CIELAB": {"L*": 78, "a*": -2, "b*": 5, "C*": 5}, "sunlight_absorbed_by_an_opaque_piece_percent": 43, "daylight_through_a_10_nm_film_percent": 22, "width_of_hyperbolic_range_eV": 0.0, "absorption_of_a_small_sphere_in_water_um2_per_um3": {"400 to 700 nm": 15, "700 to 1350 nm": 5.0}, "mean_interband_ε2_from_800_to_2500_nm": 32}, "structure": {"cell": {"a": 4.478, "c": 4.103}, "sites": [["Hf", "2e", 0, 0.5, 0.5], ["Ti", "1a", 0, 0, 0], ["Ta", "1c", 0.5, 0.5, 0], ["N", "1b", 0, 0, 0.5]], "relaxed_in": "r²SCAN", "starting_structure": "a calculated one from the Alexandria database"}, "ground_state": {"method": "r²SCAN", "program": "dft", "energy_above_hull_meV_per_atom": 99, "magnetic_order": "none"}, "notes_on_the_results": {"notes": ["The free electrons' plasma energy is 4.37 eV (4.4 across c and 4.3 along c). The mean ε₁ first rises through zero at 1.05 eV, but with an ε₂ of 31 that is too damped to count as a plasmon. The lowest zero that is sharp, or has little loss, is the plasmon at 19.04 eV.", "Up to 8 eV, the mean ε₂ of the transitions between bands has a local peak of 42 at 0.5 eV. It is already over 1 at 0.3 eV, the lowest energy that is looked at, so no onset is given. A clear window, in which it stays under 1 just above the plasmon, is looked for only where the plasmon lies under 5 eV.", "At 633 nm, by axis, ε is −0.65 + 19i across c and 5.2 + 26i along c.", "The absorption of a small sphere of it in water has no strong, clear peak between 0.5 and 5 eV, but rises to 56 μm² per μm³ by 5 eV. The sphere's plasmon needs ε₁ near −3.5 and a small ε₂.", "From 2.10 eV to 3.49 eV, ε₁ is negative for one polarisation and positive for another, and that is the widest of several such stretches. But to count as hyperbolic it has to be larger in size than ε₂ in both, and no such range is 0.05 eV wide. Within that stretch it comes nearest at 3.32 eV, where ε is −1.1 + 12i across c and 1.7 + 18i along c."]}, "run_times": {"this_property": ["r²SCAN single point with independent-particle optics (5 atoms, 686 k-points, 88 bands, k·p interpolation between the k-points): 55 s on 4 vCPUs (Intel Xeon)."]}}